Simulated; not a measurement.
{"formula": "Ag2ZnP2O7", "space_group": "P4_2/mnm", "property": "lattice thermal conductivity", "of": {"temperature_K": 300}, "method": {"name": "harmonic phonons by finite displacements in r²SCAN", "program": "Our DFT code for the forces and phonopy 4.13 for the interpolation, with our own scripts for the force constants and sums", "known_error": "In our tests of r²SCAN, 11 of 136 crystals with a measured structure had an imaginary mode, and in 7 crystals whose lowest mode was at 20i to 73i cm⁻¹, VASP's lay within 9 cm⁻¹ of it."}, "notes": ["The remaining notes are on the crystal's structure and ground state.", "r²SCAN puts Cu's and Ag's filled d levels too high, so such a compound's gap is typically 0.8 to 1.5 eV too narrow, and can close."], "caution": "Some of these results are doubtful; see the notes after them.", "structure": {"cell": {"a": 7.774, "c": 10.394}, "sites": [["Ag", "4f", 0.1375, 0.1375, 0], ["Ag", "4g", 0.3, 0.7, 0], ["Zn", "4d", 0, 0.5, 0.25], ["P", "8j", 0.362, 0.362, 0.2087], ["O", "4e", 0, 0, 0.3464], ["O", "8j", 0.3653, 0.3653, 0.3537], ["O", "16k", 0.0803, 0.6927, 0.3524]], "relaxed_in": "r²SCAN", "starting_structure": "a measured one from the Crystallography Open Database"}, "values": {"conductivity_W_per_m_K": null}, "ground_state": {"method": "r²SCAN", "program": "our DFT code", "energy_above_hull_meV_per_atom": 18, "magnetic_order": "none"}, "notes_on_the_results": {"notes": ["No conductivity was calculated, since the Boltzmann equation needs every phonon to be real.", "There are imaginary modes at 6 of the 6 wavevectors that were calculated. The lowest calculated mode is 96i cm⁻¹ at X. It has 94% of its kinetic energy on O, and moves the atoms mostly perpendicular to c. O moves furthest. So the crystal would distort at 0 K, unless zero-point motion prevents it. Heat can make such a structure stable, which harmonic phonons can't show."]}, "run_times": {"this_property": ["Our DFT code, r²SCAN single point (48 atoms, 32 k-points): 70 s on 4 vCPUs (AMD EPYC).", "Our DFT code, r²SCAN single point, 92 runs: from 25 s (48 atoms, 32 k-points) to 1.8 min (96 atoms, 16 k-points) on 16 vCPUs, summing to 97 min.", "Our DFT code, r²SCAN DFPT permittivity and Born charges with their ground state (48 atoms, 36 k-points, further k-points of its own for the field's response): 51 s on 16 vCPUs (AMD EPYC).", "phonopy, phonon spectrum and thermal properties from given force constants (48 atoms): 9 s on 4 vCPUs (AMD EPYC).", "phonopy, phonon density of states from given force constants (48 atoms): 3 s on 4 vCPUs (AMD EPYC).", "Together these used 26 vCPU-hours."]}}